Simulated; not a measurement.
{"material": "amorphous SiO₂/largely crystalline HfO₂ with an oxide layer of 50% Yb and 50% Zr, at 3.6×10¹⁴ cations/cm²", "family": "thinner and thicker dipole layers between amorphous silica and largely crystalline hafnia", "design": {"dopant": "Zr", "codopant": "Yb", "share": 50, "cations": 4}, "added_cations_1e14_per_cm2": {"Yb": 1.81, "Zr": 1.81}, "method": "Learned potentials made this structure. NEP89 quenched the two films, and PET-MAD relaxed them, and then, with every mass set to 25 u, melted the middle of the stack at 5000 K, held it at 3200 K for 4.5 ps, cooled it to 1400 K in 9 ps and then to 100 K, and relaxed it. r²SCAN in VASP at 420 eV (PAW, Γ point, dipole correction) then relaxed it for up to 12 steps, towards 0.12 eV/Å. Atoms tagged 0 stayed where the potentials put them, and those tagged 2 moved as one body. A threshold shift is the vacuum step of a blank, which is the same stack with a layer of HfO₂, less this stack's. The learned potential is poor for open 4f shells, so it melted Lu in place of Yb, and only the DFT relaxation tells the two apart. There Yb is trivalent, with its 4f electrons held in the core, so their levels are left out of the gap. Our DFT code has no PAW file of Eu, Gd or Yb with 4f in the core, so VASP calculated these cells. The undoped ones are our DFT code's. The blank's layer has as many cations as this one. What HSE06 adds to the blank is taken from a blank with eight. No cell was tested for whether bonds still join the silica to the hafnia.", "check_against_measurements": "At this dose the method failed its check. With La, Al and Y, mean shifts from the blank were 0.165 V off, where predicting no shift gives 0.166, though the three came out in the measured order. From the stack with no layer, which wasn't the check's zero, they were 0.05 V off. The measured values were interpolated or scaled from other doses, and the other elements and quantities are unchecked at this one. No measured shift was compared for Yb. No measured shift was compared for Zr.", "limits": "There is no silicon channel, gate metal or fixed charge, and the layer was put at the interface by hand. The potentials have no explicit long-range electrostatics. PET-MAD's energies favour large dipoles more than r²SCAN's do, so it probably exaggerates differences between layers. The slab's free faces can set its gap. The melt's height is fixed by an assumed volume for each oxide, which the added thickness mostly repeats.", "note": "This is one small glass. Its step scatters from glass to glass by 0.6 to 1.2 V, depending on the layer, so only the mean of many is a prediction. A state's shares are of its weight inside VASP's PAW spheres, and another division would give other shares.", "zero_of_the_shifts": "The blank only adds HfO₂ to HfO₂, which should shift nothing, yet its vacuum step lies 0.21 ± 0.05 V from that of the stack with no layer, for an unknown cause. So the zero of these shifts is unsure by about that much, and those from the blank were mostly more negative than the measured ones. This layer's mean shift is negative from the blank and positive from the stack with no layer, so the calculation doesn't show which way it moves a threshold.", "threshold_shift_of_all_cells_V": {"mean": -0.121, "standard_error": 0.069, "cells": 128, "mean_from_the_stack_with_no_layer": 0.092}, "r2SCAN": {"vacuum_step_hafnia_less_silica_eV": -2.176, "slab_gap_eV": 3.999, "highest_filled_state_shares": {"Si": 0.0, "O": 0.96, "Hf": 0.0, "Yb": 0.03, "Zr": 0.0}, "lowest_empty_state_shares": {"Si": 0.0, "O": 0.15, "Hf": 0.85, "Yb": 0.0, "Zr": 0.0}, "threshold_shift_V": 0.203, "largest_force_left_eV_per_angstrom": 0.092, "dopants": {"Yb": {"effective_coordination_number": 4.85, "oxygen_bond_angstrom": 2.14, "share_of_its_oxygens_on_Si": 0.2, "share_of_its_oxygens_on_Hf": 0.8}, "Zr": {"effective_coordination_number": 5.03, "oxygen_bond_angstrom": 2.058, "share_of_its_oxygens_on_Si": 0.67, "share_of_its_oxygens_on_Hf": 0.33}}, "Si_O_Si_bridges": 43, "oxygens_on_one_Si": 10, "O_O_bonds": 0}, "structure_from_the_learned_potentials": {"cell_angstrom": [10.5, 10.5, 28.0], "elements": "Si O O O O O Si Si Si O O Si O O O O Si O Si O O Si Si O O O Si O O Si O O Si Si O Si O Si O O Si Si Si O O O O O Si O O O O O O O O O Si O O O Si O Si O Si O O O Si O Hf Hf Hf O O O O O O O O O O O O Hf Hf Hf O O Hf Hf Hf O Hf Hf O Hf Hf O O O O O Hf O O O Hf Hf O Hf O O O Hf O Hf O O O O O O O O Hf O O O O O O Hf Hf Hf O Hf O O O O Yb O Yb Zr O O O O Zr O O", "tags": "11100010111010010101100000010100011110001100100101010010101101101001010122221122211221111112112221212121112211112111221221111222221221212221112211111111111", "positions_angstrom": [[0.393, 6.581, 13.137], [9.355, 6.513, 13.6], [4.366, 10.126, 9.936], [1.648, 9.165, 5.705], [3.771, 7.743, 5.327], [7.476, 1.032, 5.968], [4.419, 4.039, 12.433], [8.667, 5.42, 8.381], [8.551, 3.797, 10.988], [1.301, 2.794, 11.444], [7.104, 3.561, 10.34], [5.131, 8.196, 6.114], [0.577, 0.476, 12.721], [7.151, 5.95, 8.261], [3.136, 3.356, 7.27], [7.258, 7.168, 11.836], [9.757, 3.975, 6.358], [1.296, 5.91, 14.389], [4.71, 3.02, 7.242], [4.797, 2.832, 11.414], [1.807, 4.351, 9.486], [0.182, 9.459, 6.321], [2.316, 7.725, 6.023], [6.136, 0.165, 7.99], [9.752, 8.157, 5.983], [8.655, 4.036, 7.547], [6.038, 0.501, 6.43], [2.62, 9.557, 11.843], [9.465, 2.635, 5.553], [1.676, 4.383, 11.142], [4.958, 1.707, 6.304], [1.26, 6.576, 5.604], [10.224, 6.617, 6.168], [3.84, 8.975, 10.968], [9.32, 2.368, 11.459], [5.834, 2.589, 10.217], [2.205, 10.059, 14.541], [5.891, 5.716, 7.272], [1.317, 1.88, 8.572], [0.708, 3.971, 7.076], [5.938, 10.331, 9.541], [0.834, 4.537, 15.126], [0.189, 0.71, 8.73], [9.818, 6.382, 7.74], [7.315, 9.62, 12.785], [0.458, 9.828, 7.896], [9.933, 0.17, 5.605], [6.452, 1.119, 10.36], [9.016, 1.282, 6.321], [9.134, 4.908, 9.915], [6.062, 6.858, 6.098], [0.104, 0.479, 10.293], [9.345, 1.273, 7.942], [4.539, 5.926, 8.164], [3.51, 7.689, 9.992], [2.402, 7.455, 7.633], [0.854, 8.168, 13.054], [9.585, 5.311, 5.43], [0.263, 1.543, 11.521], [8.423, 4.3, 12.53], [4.741, 8.423, 7.684], [5.034, 8.585, 11.981], [1.557, 9.664, 13.08], [5.104, 2.772, 8.786], [6.66, 8.638, 11.699], [5.697, 9.625, 5.607], [1.774, 3.389, 8.141], [0.721, 5.57, 11.818], [5.662, 4.224, 6.672], [3.097, 4.722, 11.82], [3.788, 7.325, 8.44], [6.815, 9.104, 10.124], [4.406, 4.548, 22.233], [7.906, 9.8, 22.252], [6.156, 1.884, 21.137], [7.906, 0.768, 20.859], [2.675, 7.378, 19.03], [9.748, 4.594, 15.668], [6.158, 8.506, 22.621], [4.407, 3.295, 20.649], [7.91, 8.55, 20.666], [7.867, 7.53, 16.988], [4.468, 2.243, 16.902], [6.154, 5.695, 22.666], [6.153, 0.449, 22.673], [9.546, 9.91, 18.683], [6.098, 2.374, 18.957], [2.714, 6.104, 17.401], [4.322, 8.828, 18.492], [6.119, 6.414, 16.944], [6.081, 7.413, 18.921], [4.406, 0.768, 20.851], [1.045, 3.256, 18.416], [9.614, 0.778, 17.168], [4.406, 9.802, 22.248], [0.906, 0.769, 20.852], [0.906, 4.549, 22.239], [8.137, 3.426, 18.596], [4.408, 8.547, 20.665], [5.39, 3.262, 15.329], [7.905, 4.548, 22.237], [7.204, 3.886, 14.81], [2.656, 0.452, 22.669], [5.625, 5.05, 12.651], [6.103, 9.974, 18.789], [1.0, 1.763, 16.937], [2.658, 7.138, 21.146], [9.653, 3.256, 22.612], [9.806, 2.036, 18.936], [1.7, 4.406, 16.508], [4.255, 3.374, 18.558], [0.756, 8.619, 18.474], [9.659, 8.508, 22.622], [7.822, 8.778, 18.537], [7.916, 2.071, 17.202], [9.912, 4.492, 18.503], [7.907, 6.023, 20.853], [9.655, 1.886, 21.141], [4.388, 10.168, 16.874], [9.658, 7.139, 21.147], [2.658, 5.696, 22.666], [2.454, 9.791, 18.336], [0.528, 9.75, 16.691], [9.57, 7.395, 19.027], [2.718, 2.136, 19.008], [2.657, 3.256, 22.604], [0.902, 3.296, 20.655], [9.657, 0.451, 22.673], [2.656, 1.885, 21.135], [7.906, 3.296, 20.652], [2.647, 4.669, 18.793], [9.656, 5.696, 22.667], [0.908, 6.021, 20.853], [0.944, 7.034, 17.153], [0.906, 8.546, 20.665], [6.058, 0.878, 17.308], [0.906, 9.803, 22.248], [6.157, 7.138, 21.145], [6.155, 3.254, 22.606], [2.317, 0.188, 16.446], [7.398, 4.993, 17.679], [9.132, 1.305, 14.954], [4.408, 6.021, 20.848], [2.656, 8.508, 22.619], [9.43, 6.119, 17.223], [4.698, 4.778, 16.979], [7.556, 10.464, 14.594], [9.059, 3.193, 14.265], [6.374, 6.539, 15.027], [6.102, 1.336, 15.211], [0.605, 3.323, 14.106], [7.741, 10.105, 16.744], [7.306, 5.942, 13.352], [4.251, 7.403, 16.997], [4.108, 3.37, 13.907]]}, "structure_after_r2SCAN": {"cell_angstrom": [10.5, 10.5, 28.0], "elements": "Si O O O O O Si Si Si O O Si O O O O Si O Si O O Si Si O O O Si O O Si O O Si Si O Si O Si O O Si Si Si O O O O O Si O O O O O O O O O Si O O O Si O Si O Si O O O Si O Hf Hf Hf O O O O O O O O O O O O Hf Hf Hf O O Hf Hf Hf O Hf Hf O Hf Hf O O O O O Hf O O O Hf Hf O Hf O O O Hf O Hf O O O O O O O O Hf O O O O O O Hf Hf Hf O Hf O O O O Yb O Yb Zr O O O O Zr O O", "tags": "11100010111010010101100000010100011110001100100101010010101101101001010122221122211221111112112221212121112211112111221221111222221221212221112211111111111", "positions_angstrom": [[0.291, 6.663, 13.03], [9.255, 6.621, 13.516], [4.312, 10.118, 9.883], [1.648, 9.165, 5.705], [3.771, 7.743, 5.327], [7.476, 1.032, 5.968], [4.3, 4.071, 12.35], [8.667, 5.42, 8.381], [8.515, 3.793, 10.962], [1.198, 2.881, 11.362], [7.067, 3.526, 10.355], [5.131, 8.196, 6.114], [0.59, 0.535, 12.693], [7.151, 5.95, 8.261], [3.136, 3.356, 7.27], [7.16, 7.067, 11.636], [9.757, 3.975, 6.358], [1.191, 5.928, 14.24], [4.71, 3.02, 7.242], [4.703, 2.849, 11.365], [1.771, 4.404, 9.432], [0.182, 9.459, 6.321], [2.316, 7.725, 6.023], [6.136, 0.165, 7.99], [9.752, 8.157, 5.983], [8.655, 4.036, 7.547], [6.038, 0.501, 6.43], [2.59, 9.548, 11.791], [9.465, 2.635, 5.553], [1.584, 4.466, 11.066], [4.958, 1.707, 6.304], [1.26, 6.576, 5.604], [10.224, 6.617, 6.168], [3.821, 8.974, 10.936], [9.247, 2.367, 11.536], [5.788, 2.57, 10.22], [2.213, 10.089, 14.454], [5.891, 5.716, 7.272], [1.317, 1.88, 8.572], [0.708, 3.971, 7.076], [5.888, 10.325, 9.516], [0.716, 4.541, 14.934], [0.189, 0.71, 8.73], [9.818, 6.382, 7.74], [7.412, 9.505, 12.64], [0.458, 9.828, 7.896], [9.933, 0.17, 5.605], [6.373, 1.088, 10.402], [9.016, 1.282, 6.321], [9.125, 4.874, 9.898], [6.062, 6.858, 6.098], [0.046, 0.523, 10.294], [9.345, 1.273, 7.942], [4.539, 5.926, 8.164], [3.52, 7.661, 9.999], [2.402, 7.455, 7.633], [0.775, 8.237, 12.995], [9.585, 5.311, 5.43], [0.224, 1.59, 11.512], [8.396, 4.366, 12.47], [4.741, 8.423, 7.684], [5.04, 8.646, 11.949], [1.531, 9.701, 13.016], [5.104, 2.772, 8.786], [6.652, 8.579, 11.576], [5.697, 9.625, 5.607], [1.774, 3.389, 8.141], [0.628, 5.669, 11.707], [5.662, 4.224, 6.672], [3.004, 4.799, 11.747], [3.788, 7.325, 8.44], [6.769, 9.073, 10.021], [4.278, 4.635, 21.954], [7.778, 9.888, 21.973], [6.028, 1.971, 20.858], [7.778, 0.856, 20.58], [2.544, 7.443, 18.774], [9.633, 4.603, 15.468], [6.03, 8.593, 22.342], [4.279, 3.382, 20.37], [7.782, 8.637, 20.387], [7.736, 7.614, 16.746], [4.324, 2.27, 16.67], [6.026, 5.782, 22.387], [6.025, 0.536, 22.394], [9.428, 9.977, 18.439], [5.97, 2.443, 18.694], [2.565, 6.185, 17.155], [4.208, 8.878, 18.242], [6.0, 6.478, 16.732], [5.957, 7.476, 18.67], [4.278, 0.855, 20.572], [0.916, 3.348, 18.17], [9.504, 0.852, 16.941], [4.278, 9.889, 21.97], [0.778, 0.856, 20.573], [0.778, 4.636, 21.96], [8.035, 3.516, 18.334], [4.281, 8.634, 20.386], [5.299, 3.305, 15.145], [7.777, 4.635, 21.958], [7.113, 3.943, 14.658], [2.528, 0.539, 22.39], [5.532, 5.04, 12.598], [5.984, 10.034, 18.572], [0.86, 1.852, 16.715], [2.53, 7.225, 20.867], [9.525, 3.343, 22.333], [9.674, 2.122, 18.69], [1.59, 4.436, 16.31], [4.122, 3.44, 18.292], [0.627, 8.701, 18.216], [9.531, 8.595, 22.343], [7.708, 8.859, 18.29], [7.81, 2.168, 16.95], [9.796, 4.571, 18.225], [7.779, 6.11, 20.574], [9.528, 1.974, 20.862], [4.296, 10.221, 16.677], [9.53, 7.226, 20.868], [2.53, 5.784, 22.388], [2.347, 9.847, 18.124], [0.437, 9.855, 16.485], [9.448, 7.47, 18.762], [2.589, 2.208, 18.742], [2.53, 3.343, 22.325], [0.774, 3.383, 20.376], [9.529, 0.538, 22.394], [2.528, 1.972, 20.856], [7.778, 3.383, 20.373], [2.544, 4.746, 18.538], [9.528, 5.783, 22.388], [0.78, 6.108, 20.574], [0.816, 7.112, 16.906], [0.779, 8.634, 20.386], [5.94, 0.941, 17.108], [0.778, 9.89, 21.969], [6.029, 7.226, 20.866], [6.027, 3.341, 22.327], [2.238, 0.307, 16.299], [7.296, 5.09, 17.451], [9.027, 1.243, 14.791], [4.28, 6.108, 20.569], [2.528, 8.596, 22.34], [9.302, 6.201, 16.948], [4.649, 4.797, 16.729], [7.428, 10.423, 14.437], [8.933, 3.15, 14.119], [6.258, 6.671, 14.831], [6.022, 1.388, 15.011], [0.483, 3.306, 13.941], [7.613, 10.187, 16.585], [7.226, 5.963, 13.246], [4.124, 7.431, 16.775], [3.935, 3.404, 13.809]]}, "run_times": ["melt and quench of 2 cells with the learned potential PET-MAD, 64 runs (155 atoms): 2,494 to 3,785 s each on 4 vCPUs (AMD EPYC, Intel Xeon).", "r²SCAN relaxation in VASP, 128 runs (155 atoms): 905 to 5,719 s each on 16 vCPUs (AMD EPYC, Intel Xeon).", "HSE06 single point in VASP, 4 runs (155 atoms): 1,157 to 1,692 s each on 16 vCPUs (AMD EPYC, Intel Xeon)."]}